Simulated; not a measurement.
{"formula": "Au5In4Al", "space_group": "P1", "property": "plasma frequency and Fermi velocity", "method": {"name": "r²SCAN", "program": "The DFT code and BoltzTraP2 26.3.1", "known_error": "In our tests on 28 metals, its plasma frequencies missed the measured ones by 13% in the median and were mostly too high, most of all in the magnets Fe and FeSn, at 1.7 and 2.6 times the measured."}, "notes": ["BoltzTraP2 interpolated the bands from 3991 irreducible k-points. The sums over the Fermi surface are at 300 K, without spin–orbit coupling. The plasma frequency is Drude's, unscreened. All electrons are taken to have one mean free path λ, which isn't calculated. Correlations that make electrons heavier are left out."], "values": {"plasma_frequency_eV": 5.53, "rms_fermi_velocity_1e5_m_per_s": 9.03, "resistivity_times_mean_free_path_1e-16_ohm_m2": 15.3, "lowest_plasma_frequency_eV": 5.11, "highest_plasma_frequency_eV": 6.15, "resistivity_times_mean_free_path_along_best_axis_1e-16_ohm_m2": 13.0, "resistivity_times_mean_free_path_along_worst_axis_1e-16_ohm_m2": 17.6}, "structure": {"cell": {"a": 4.625, "b": 6.909, "c": 7.153, "alpha": 77.75, "beta": 80.98, "gamma": 71.58}, "sites": [["Au", "1a", 0, 0, 0], ["Au", "1a", 0.156, 0.5264, 0.4066], ["Au", "1a", 0.3066, 0.0647, 0.4268], ["Au", "1a", 0.6003, 0.9196, 0.771], ["Au", "1a", 0.7443, 0.3036, 0.2563], ["In", "1a", 0.2244, 0.6834, 0.7385], ["In", "1a", 0.3047, 0.2967, 0.0242], ["In", "1a", 0.5758, 0.7356, 0.1651], ["In", "1a", 0.798, 0.3028, 0.6607], ["Al", "1a", 0.8836, 0.9026, 0.4039]], "relaxed_in": "r²SCAN", "starting_structure": "a calculated one from the Alexandria database"}, "ground_state": {"method": "r²SCAN", "program": "dft", "energy_above_hull_meV_per_atom": 96, "magnetic_order": "none"}, "notes_on_the_results": {"notes": ["The plasma frequency is 6.15 eV at 18° from [110], 5.27 at 20° from [1−1−1] and 5.11 at 20° from [1−11], with a root mean square of 5.53. On their own k-mesh, these sums have 0.30 states per eV and atom at the Fermi level.", "The resistivity times λ is 13.0 × 10⁻¹⁶ Ω m² at 24° from [110], 16.1 at 21° from [1−1−1] and 17.6 at 21° from [1−11], with a harmonic mean of 15.3."]}, "run_times": {"this_property": ["r²SCAN single point with band energies, 11 runs (10 atoms, 240 k-points): from 28 s (bands at 320 k-points) to 75 s (bands at 998 k-points) on 16 vCPUs, summing to 7.9 min.", "BoltzTraP2, band interpolation and Boltzmann transport, 3 runs (10 atoms, 6 bands): from 11 s (182 irreducible k-points) to 16 s (1,431 irreducible k-points) on 4 vCPUs (AMD EPYC), summing to 38 s.", "BoltzTraP2, band interpolation and Boltzmann transport (10 atoms, 6 bands, 3,991 irreducible k-points): 57 s on 32 vCPUs (AMD EPYC).", "Together these used 2.7 vCPU-hours."]}}